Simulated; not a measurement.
{"step": "CH3CH2I* → CH3CHI* + H*", "covered_by": "Cl*, 10 in the cell, or 8.9 a nm²", "face": "Mo(110)", "about": "Part of a network of reactions for the thermal atomic layer deposition of Mo on itself. The slab was cut from the crystal at rev-vdW-DF2's lattice (a = 3.149 Å), and is 6.7 Å thick, with its lowest 50% of atoms held. In rev-vdW-DF2's tests of this slab with Cl, CO and an adatom, a finer k-mesh than the energies' moved an energy of adsorption by up to 0.03 eV (1.5%), a wider cell (where the site was the same) by 0.02 eV (0.8%), and more held layers by 0.02 eV (0.9%), where the percentages are of those energies' mean size. ", "method": "Plane-wave PAW DFT in our DFT code. rev-vdW-DF2 made the structures and vibrations, from starts that learned potentials proposed, and r²SCAN+rVV10, optB88-vdW and RPBE are single points on those structures. optB88-vdW is close kin to rev-vdW-DF2, so their agreement shows little. RPBE has no dispersion, so it binds large fragments too weakly, to the slab and to each other. A star marks what is adsorbed. Energies are electronic, with no zero-point energy unless they say so. PET-MAD ran with D3 dispersion. The slab is Mo64, with its lowest 32 atoms held, in a cell of 1.12 nm² by 27.5 Å, with a dipole correction. Its k-mesh is 2×2 shifted for structures and 3×3 for energies, which are extrapolated from a Gaussian smearing of 0.2 eV. Each energy had a search for lower electronic states. rev-vdW-DF2's also tested for a magnet, and the other methods have spin only where it found one. In a bond or a structure the slab's atoms are marked (s) and the layer's (l), and z is from the slab's highest atom under the layer alone. Atoms count as bonded within 1.22 times the sum of their covalent radii plus 0.1 Å, and hollows of different stacking aren't told apart. Wavenumbers are with the slab held still, so by the reduced mass the stretch of a bond to one of its atoms is too low, by up to about half where that atom is much the lighter. The layer is held still too, so the stretch of a heavy atom's bond to one of its light atoms can be several times too low. The layer's copies are spectators, and whatever the equation names is added to them. Every structure has that same count, which stay whole on the slab but are arranged anew, and its energy is taken against the layer alone, as its own search arranged it, which needn't be the lowest way. What is added can squeeze the spectators into the rest of a small cell, which can cost more than on a wide face at this coverage. Only a metal atom that is added, bare or in a complex, may bond to spectators, and not if one of its ligands is their like. Any other bond to one counts as another species, and so as another step. Whether such a layer would form, or last at a process's temperature, isn't tested here. Each reactant and product is at its lowest found, in a cell of its own with the whole layer.", "the_layer_alone_in_rev-vdW-DF2": {"copies_by_their_bonds": {"Cl to 3 Mo": 10}}, "search": "The learned potential PET-MAD began 18 scans and 40 guesses with the bonds half made, tried tops in 80 further arrangements of the spectators, and refined the lowest. DFT tried 3 of its lowest paths, and a lower one may exist. Moves between sites, of the spectators too, are taken to be faster than the step.", "known_errors": ["Against 15 barriers of small molecules on Ru, Rh, Ir and NiAl, derived from measurements (three are those of functionals that match molecular beams, one of them RPBE), the mean absolute error was 0.41 eV (46% of the mean size) in rev-vdW-DF2, 0.50 (55%) in r²SCAN+rVV10, 0.35 (39%) in optB88-vdW and 0.16 (18%) in RPBE. On average rev-vdW-DF2 put the 7 from the gas 0.56 eV (77%) too low, the 5 splittings on the surface 0.29 eV (31%) too low and the 3 recombinations 0.28 eV (22%) too high. In rev-vdW-DF2, 29 differences between them of over 0.2 eV (0.87 on average) were 58% off, and 86% had the right sign. So rev-vdW-DF2 missed our pass mark (0.2 eV and 25%, with differences under 50% off and 85% right in sign). RPBE met it. Trends between faces are barely tested. No measured case had a halogen, a precursor or a large ligand, or was on Mo or a silicide.", "That check is of clean faces. Among spectators only two values were checked, water's binding among O on Ru and CO's barrier to burning among O on Rh (with 0.44 of a layer, against the measured 0.5), and the mean absolute error was 0.18 eV (20% of the mean size) in rev-vdW-DF2, 0.33 (37%) in r²SCAN+rVV10, 0.18 (21%) in optB88-vdW and 0.27 (30%) in RPBE. These are too few for a pass.", "A lower arrangement may exist. A fragment that is no step's reactant has seldom had such a start.", "Of 161 random states and tops on covered faces, a search twice as long from another seed found one lower by over 0.1 eV for 29 (18%), by 1.12 eV at most, and only a higher one for 25. It found one for 1 of the 2 that had none.", "In 14 random cases with no spin in the narrower cells, VASP's r²SCAN+rVV10 gave the saddles' heights over their two ends within 0.008 eV of this program's on average (1.0% of their mean size), and 0.04 eV at worst."], "outcome": "The top is a saddle that was converged on DFT's forces, with a negative curvature along its mode. DFT relaxations from its two sides gave the structures before and after it. Those could stop at 0.05 eV/Å, so either may be a shelf and no true minimum.", "top_above_the_reactants_eV": {"covered": {"rev-vdW-DF2": 1.9, "r²SCAN+rVV10": 1.83, "optB88-vdW": 2.04, "RPBE": 3.01, "range": "1.18 eV, 54% of their mean size (0.21 eV without RPBE)"}}, "top_above_the_free_molecule_eV": {"covered": {"rev-vdW-DF2": 1.57, "r²SCAN+rVV10": 1.45, "optB88-vdW": 1.61, "RPBE": 3.23, "range": "1.78 eV, 91% of their mean size (0.16 eV without RPBE)", "signs": "agree"}}, "top_above_the_products_eV": {"covered": {"rev-vdW-DF2": 0.47, "r²SCAN+rVV10": 0.55, "optB88-vdW": 0.48, "RPBE": 0.31, "range": "0.24 eV, 53% of their mean size (0.08 eV without RPBE)"}}, "reaction_energy_eV": {"covered": {"rev-vdW-DF2": 1.43, "r²SCAN+rVV10": 1.28, "optB88-vdW": 1.56, "RPBE": 2.7, "range": "1.42 eV, 81% of their mean size (0.28 eV without RPBE)", "signs": "agree"}}, "rates": {"about": "By transition-state theory, at kT/h over the highest in free energy of the top and the two sides, with no tunnelling, diffusion or count of equivalent paths. Where two fragments meet, a constant is per site, and is to be multiplied by both coverages. The adsorbate's atoms vibrate harmonically on a rigid slab, with imaginary modes and those under 50 cm⁻¹ raised to that, which understates the entropy of what is loosely bound. They leave out the layer's own vibrations and the entropy of its arrangements.", "°C": [200, 300, 400], "forward": {"rev-vdW-DF2_zero_point_change_to_the_top_eV": -0.15, "rev-vdW-DF2_prefactor_over_the_top_at_300_°C_per_s": "6.9e+11", "log10_rate_constant_per_s": {"rev-vdW-DF2": [-6.8, -3.5, -1.2], "r²SCAN+rVV10": [-6.1, -2.9, -0.7], "optB88-vdW": [-8.3, -4.8, -2.3], "RPBE": [-18.6, -13.3, -9.5], "range": [12.5, 10.4, 8.8], "range_without_RPBE": [2.2, 1.9, 1.6]}}, "backward": {"rev-vdW-DF2_zero_point_change_to_the_top_eV": -0.04, "rev-vdW-DF2_prefactor_over_the_top_at_300_°C_per_s": "1.4e+13", "log10_rate_constant_per_s": {"rev-vdW-DF2": [8.5, 9.4, 10.0], "r²SCAN+rVV10": [7.6, 8.6, 9.4], "optB88-vdW": [8.3, 9.2, 9.9], "RPBE": [10.2, 10.8, 11.2], "range": [2.6, 2.2, 1.8], "range_without_RPBE": [0.9, 0.8, 0.6]}}, "from_the_gas": {"about": "Of an ideal gas that is trapped at every collision, and then either leaves or takes this step, on 15 sites a nm². It assumes a free way to where the path begins, which may be a ready hole in the layer, so the real chance may be orders of magnitude lower.", "collisions_per_site_and_s_at_10_Pa": [6500.0, 5900.0, 5400.0], "log10_chance_per_collision_if_the_way_in_is_free": {"rev-vdW-DF2": [-20.2, -17.3, -15.2], "r²SCAN+rVV10": [-18.9, -16.2, -14.3], "optB88-vdW": [-20.6, -17.6, -15.5], "RPBE": [-37.8, -31.9, -27.6], "range": [18.9, 15.7, 13.3], "range_without_RPBE": [1.7, 1.4, 1.2]}}}, "in_rev-vdW-DF2": {"apart": {"CH3CH2I*": "it lies clear of the slab", "CH3CHI*": "C to 1 Mo", "H*": "H to 3 Mo"}, "along_the_path": {"before": {"eV_against_the_top_on_the_structures_mesh": -1.64, "parting_C5–H7_Å": 1.1, "bonded": "it lies clear of the slab"}, "top": {"eV_against_the_top_on_the_structures_mesh": 0.0, "parting_C5–H7_Å": 1.44, "bonded": "C to 1 Mo; H to 2 Mo"}, "after": {"eV_against_the_top_on_the_structures_mesh": -0.56, "parting_C5–H7_Å": 2.29, "bonded": "C to 1 Mo; H to 3 Mo"}}, "at_the_top": {"bonds_to_the_slab_Å": {"C5–Mo(s)": [2.58], "H7–Mo(s)": [1.83, 2.15]}, "own_bonds_Å": {"C1–H2": 1.1, "C1–H3": 1.1, "C1–H4": 1.1, "C1–C5": 1.52, "C5–H6": 1.09, "C5–I8": 2.24}, "bader_charge_e": -0.34, "bader_charges_e": {"C1": 0.03, "H2": 0.01, "H3": 0.02, "H4": 0.01, "C5": -0.3, "H6": 0.06, "H7": -0.15, "I8": -0.02}, "work_function_eV": {"the_layer_alone": 4.63, "with_it": 4.61}, "wavenumbers_cm-1": "780i 42 59 73 104 212 238 287 326 448 684 925 983 1018 1145 1194 1354 1420 1431 1640 2944 3008 3022 3096", "to_the_nearest_spectators_Å": ["H6–Cl(l) 2.42", "H6–Cl(l) 2.54", "H2–Cl(l) 2.58"], "structure_Å": "C1 0.00 0.00 3.32; H2 -0.20 -1.03 3.00; H3 0.37 -0.03 4.36; H4 -0.96 0.54 3.32; C5 1.04 0.64 2.41; H6 1.99 0.14 2.50; H7 0.60 -0.04 1.22; I8 1.63 2.54 3.45; Mo(s) 0.67 1.27 -0.06; Mo(s) 1.48 -1.27 -0.31; Cl(l) 2.60 -2.08 1.74; Cl(l) 4.38 0.55 1.73; Cl(l) -1.56 -2.82 1.72"}}, "notes": ["CH3CH2I* is bound differently on the clean face (I to 2 Mo), so the two faces' values are of unlike states.", "The clean face's top is no saddle.", "In RPBE the reactant lies above the free molecule at this structure, so barriers and rates from that state mean little there."], "run_times": ["a search for a fragment's layers with the learned potential PET-MAD (80 atoms): 1,005 s on 16 vCPUs (AMD EPYC).", "anneals by molecular dynamics, and relaxations with a learned potential, and not DFT (74 atoms): 76 s on one shared H100.", "relaxations with a learned potential, and not DFT (74 atoms): 2 s on one shared H100.", "rev-vdW-DF2 relaxation of a slab in our DFT code, 5 runs (74 atoms): 46 to 136 s each on 16 vCPUs (AMD EPYC).", "rev-vdW-DF2 single point on a slab in our DFT code, with a search for lower electronic states, 4 runs (74 to 82 atoms): 33 to 410 s each on 16 vCPUs (AMD EPYC).", "a search for a fragment's poses with the learned potential PET-MAD (72 atoms): 280 s on 16 vCPUs (AMD EPYC).", "a search for a step's saddles with the learned potential PET-MAD, 2 runs (72 to 82 atoms): 790 to 2,704 s each on 16 vCPUs (AMD EPYC, Intel Xeon).", "a search for a fragment's poses among spectators with the learned potential PET-MAD (82 atoms): 250 s on 16 vCPUs (Intel Xeon).", "rev-vdW-DF2 search for a saddle and its ends in our DFT code, with the learned potential PET-MAD choosing the steps (82 atoms): 1,677 s on 16 vCPUs (AMD EPYC).", "r²SCAN+rVV10 single point on a slab in our DFT code, with a search for lower electronic states, 2 runs (74 to 82 atoms): 185 to 305 s each on 16 vCPUs (AMD EPYC, Intel Xeon).", "optB88-vdW single point on a slab in our DFT code, with a search for lower electronic states, 2 runs (74 to 82 atoms): 51 to 76 s each on 16 vCPUs (AMD EPYC).", "RPBE single point on a slab in our DFT code, with a search for lower electronic states, 2 runs (74 to 82 atoms): 33 to 124 s each on 16 vCPUs (AMD EPYC, Intel Xeon).", "rev-vdW-DF2 force constants of an adsorbate by finite differences in our DFT code, 2 runs (82 atoms): 435 to 1,676 s each on 16 vCPUs (AMD EPYC, Intel Xeon)."]}